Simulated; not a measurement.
{"formula": "LiGdMnO3", "space_group": "Cmcm", "property": "band gap", "method": {"name": "HSE06, without phonons or spin–orbit coupling", "program": "dft", "known_error": "In our tests on 44 magnetic insulators of 3d metals, HSE06 missed the measured gap, mostly an edge of absorption, by 0.7 eV on average, and was usually too wide."}, "notes": ["The least direct gap is taken within one spin.", "HSE06 can hold up moments and open a false gap in a compound that is really a metal, as many with one d electron or a mixed valence are.", "HSE06 with spin–orbit coupling isn't set up here for magnets.", "Coordinates of k are in the reciprocal axes of the conventional cell.", "The remaining notes are on the crystal's structure and ground state.", "r²SCAN+U can choose the wrong magnetic order, or give one to a crystal that really has none."], "caution": "The crystal's structure or ground state is in some doubt; see the notes after the results.", "structure": {"cell": {"a": 3.35, "b": 13.89, "c": 6.185}, "sites": [["Li", "4c", 0, 0.35, 0.25], ["Gd", "4a", 0, 0, 0], ["Mn", "4c", 0, 0.7019, 0.25], ["O", "4c", 0, 0.4911, 0.25], ["O", "8f", 0, 0.1629, 0.4972]], "relaxed_in": "r²SCAN+U (U = 1.7 eV on Mn)", "starting_structure": "a calculated one from the Open Quantum Materials Database"}, "values": {"band_gap_eV": 1.04, "gap_type": "between opposite spins", "valence_top_at": "zone-boundary point k = (0.5, 0.5, 0)", "conduction_bottom_at": "Γ", "least_direct_gap_eV": 1.68, "least_direct_gap_at": "Γ", "band_gap_with_spin_orbit_eV": null, "sizes_of_the_largest_moments_within_atomic_spheres_μB": {"Gd": 6.84, "Mn": 4.39}}, "ground_state": {"method": "r²SCAN+U", "program": "dft", "energy_above_hull_meV_per_atom": 299, "band_gap_eV": 0.24, "magnetic_order": "ferrimagnetic", "kind_of_order_is_decided_in_this_method": false}, "notes_on_the_results": {"notes": ["The valence top is in the minority spin, and the conduction bottom in the other.", "The remaining notes are on the crystal's structure and ground state.", "The magnetic order is undecided, since the lowest states are too close to rank with confidence.", "The gap depends on the order: in r²SCAN+U and on the same k-points, another state, with opposed spins and no net moment, has a gap that is 0.37 eV wider."]}, "run_times": {"this_property": ["HSE06 single point with band energies, 2 runs (12 atoms, 48 k-points, spin-polarised): 23 s (bands at 2 k-points) and 27 s (bands at 4 k-points) on 16 vCPUs (AMD EPYC)."]}}